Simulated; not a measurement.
{"formula": "InSb3Te6", "space_group": "P2_1/m", "property": "relaxed structure and formation energy", "method": {"name": "r²SCAN+rVV10", "program": "dft", "known_error": "On compounds with a large volume per atom in our tests, it missed measured formation enthalpies by 0.06 eV per atom and volumes by 1.7% on average. Its competing phases and elements may have used any of our builds. Put on one zero, their energies agreed within 0.13 meV per atom in nine of ten, but about one magnetic run in fifty ended in another state."}, "notes": ["A learned potential took the relaxation's first steps, and DFT finished it. No distortion of lower symmetry was looked for, except any that an order of spins or orbitals brings, so the crystal may be unstable against one.", "The values with spin–orbit coupling rest on a further run, with no atom moved. All the others leave it out.", "The hull is built from a list of measured and predicted phases of these elements, in the same method. Most of those were relaxed by a learned potential and then loosely by DFT, which in a few left the potential's cell as it was.", "A label such as Sb1 counts that element's sites, in the structure's order.", "The formation energy is relative to fcc In, rhombohedral Sb and trigonal Te.", "Our list of phases has no other structure of this formula, so none was compared.", "Without spin–orbit coupling, a narrow gap in r²SCAN+rVV10 of a compound of Sb, Te, Hg or Tl can be too wide as well as too narrow."], "caution": "Some of these results are doubtful; see the notes after them.", "structure": {"cell": {"a": 12.768, "b": 4.25, "c": 14.131, "beta": 117.08}, "sites": [["In", "2e", 0.0472, 0.25, 0.4056], ["Sb", "2e", 0.2623, 0.25, 0.7664], ["Sb", "2e", 0.4471, 0.25, 0.3531], ["Sb", "2e", 0.9016, 0.25, 0.0655], ["Te", "2e", 0.1675, 0.25, 0.0917], ["Te", "2e", 0.4877, 0.25, 0.7661], ["Te", "2e", 0.6521, 0.25, 0.5494], ["Te", "2e", 0.6657, 0.25, 0.0717], ["Te", "2e", 0.8355, 0.25, 0.4263], ["Te", "2e", 0.9735, 0.25, 0.743]], "relaxed_in": "r²SCAN+rVV10", "before_relaxation": {"source": "a calculated one from the Alexandria database", "space_group": "P2_1/m", "cell": {"a": 13.111, "b": 4.32, "c": 14.239, "beta": 115.54}, "sites": [["In", "2e", 0.0412, 0.25, 0.4039], ["Sb", "2e", 0.2556, 0.25, 0.7602], ["Sb", "2e", 0.4561, 0.25, 0.3563], ["Sb", "2e", 0.9096, 0.25, 0.0705], ["Te", "2e", 0.1603, 0.25, 0.0845], ["Te", "2e", 0.4788, 0.25, 0.7623], ["Te", "2e", 0.6493, 0.25, 0.551], ["Te", "2e", 0.6797, 0.25, 0.0814], ["Te", "2e", 0.8364, 0.25, 0.432], ["Te", "2e", 0.9738, 0.25, 0.7426]]}}, "values": {"formation_energy_eV_per_atom": -0.129, "energy_above_hull_meV_per_atom": 72, "cohesive_energy_eV_per_atom": 2.73, "band_gap_eV": 0.16, "gap_is_direct": false, "least_direct_gap_eV": 0.45, "density_g_per_cm3": 6.06, "volume_Å3_per_atom": 34.13, "magnetic_order": "none", "formation_energy_with_spin_orbit_eV_per_atom": -0.123, "band_gap_with_spin_orbit_eV": 0.17, "least_direct_gap_with_spin_orbit_eV": 0.37, "dimensions_of_bonding": 3, "is_polar": false, "nearest_neighbours_Å": {"Sb–Te": 2.82, "In–Te": 2.85}, "neighbours": {"In": "5 Te (1 at 2.85, 2 at 2.91 and 2 at 3.03 Å) [InTe₅ square pyramid]", "Sb1": "6 Te at 2.88 to 3.55 Å", "Sb2": "5 Te (1 at 2.82, 2 at 3.05 and 2 at 3.10 Å) [SbTe₅ square pyramid]", "Sb3": "6 Te at 2.91 to 3.24 Å [SbTe₆ octahedron, uneven bonds, angles 79 to 95°]", "Te1, Te2 and Te3": "3 Sb at 2.82 to 3.24 Å", "Te4": "3 Sb (2 at 2.95 and 1 at 3.05 Å)", "Te5": "3 In (1 at 2.85 and 2 at 3.03 Å) and 2 Sb at 3.22 Å", "Te6": "2 In at 2.91 Å (94° apart) and 3 Sb (2 at 3.23 and 1 at 3.55 Å)"}, "lowest_mixture_of_other_formulas": [{"formula": "Sb2Te3", "space_group": "R-3m", "share_of_atoms": 0.75, "formation_energy_eV_per_atom": -0.128, "structure_is_from": "the Materials Project"}, {"formula": "In2Te3", "space_group": "Cc", "share_of_atoms": 0.25, "formation_energy_eV_per_atom": -0.42, "structure_is_from": "our own calculations"}], "energy_above_that_mixture_meV_per_atom": 72}, "notes_on_the_results": {"notes": ["With a gap as narrow as this crystal's, r²SCAN+rVV10 can put the wrong valley lowest, as it does in Ge.", "Through its 5 Te, In shares edges with 4 In and 4 Sb, and corners with 4 Sb. Through its 6 Te, Sb1 shares edges with 3 In and 4 Sb, and corners with 2 In and 2 Sb (Sb–Te–Sb 122°). Through its 5 Te, Sb2 shares edges with 4 Sb, and corners with 2 Sb (Sb–Te–Sb 122°). Through its 6 Te, Sb3 shares edges with 1 In and 6 Sb, and corners with 2 In.", "No moments survive from a start with parallel spins.", "The band gap is indirect, from a point near k = (0.02, 0.17, 0.47) to the zone-boundary point k = (0, 0, 0.5). At their nearest, the two edges' k-points lie 0.25 Å⁻¹ apart. The least direct gap lies at a point near k = (0.05, 0, 0.39). Here k is in the reciprocal axes of the conventional cell.", "Spin–orbit coupling changes the gap by at most a third, and on average narrows the direct gaps by under a third of the least one, so the bands are taken not to be inverted by it. Its band edges weren't searched for again with spin–orbit coupling, so its gap with that may be too wide."]}, "run_times": {"relaxation_and_ground_state": ["The learned potential PET-MAD, first guess at the structure, which DFT may not use (20 atoms): 12 s on 4 vCPUs (Intel Xeon).", "r²SCAN+rVV10 single point, 4 runs (20 atoms, 18 k-points): from 13 s (light settings) to 2.6 min (spin-polarised) on 4 vCPUs, summing to 4.5 min.", "r²SCAN+rVV10 relaxation (20 atoms, 32 k-points, 11 steps): 32 s on 16 vCPUs (AMD EPYC).", "r²SCAN+rVV10 relaxation (20 atoms, 70 k-points, 4 steps): 4 s on one H100 GPU.", "r²SCAN+rVV10 single point with band energies (20 atoms, 40 k-points, bands at 83 k-points): 28 s on 16 vCPUs (AMD EPYC).", "r²SCAN+rVV10 single point with band energies, 2 runs (20 atoms, 40 k-points): 26 s (bands at 10 k-points) and 1.8 min (bands at 37 k-points) on 4 vCPUs.", "r²SCAN+rVV10+SOC single point with band energies (20 atoms, 18 k-points, bands at 15 k-points): 34 s on 16 vCPUs (Intel Xeon).", "Together these used 53 vCPU-minutes and 4 s of an H100."]}}